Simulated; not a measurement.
{"reaction": "MoOBr3 → MoBr3 + O", "what": "Loss of O from tribromooxomolybdenum as an atom, in the gas", "about": "Each species is calculated as one uncharged molecule in vacuum, in its lowest form found, whatever its form in a real solid, liquid or vapour. Molecules are chosen to fill series, and some have never been made.", "series": ["Loss of O from Mo(O)Z3 as an atom, in the gas"], "method": {"program": "The DFT code, in Gaussian basis sets, with all electrons and scalar relativity (X2C).", "structures": "Shapes, conformers and spins were searched with the learned potential OrbMol-v2. The lowest few of each spin were then relaxed in PBE0-D3(BJ), which also gave the harmonic vibrations. That used x2c-TZVPPall on C and H, and the energies' basis on other atoms.", "energies": "Single points on those structures, each with a search for lower electronic states, in x2c-TZVPPall (quadruple zeta from K on) with added diffuse functions, and with no counterpoise correction. Open shells are unrestricted, and so is a singlet where that lowers it. Each species has the spin that is lowest in ωB97M-V, which is the main method. ωB97M(2) is a double hybrid. Its second-order term can fail badly for a partly filled d shell, above all in the first row.", "CCSD(T)": "On restricted Hartree–Fock orbitals, in x2c-TZVPPall, plus MP2's change on going to x2c-QZVPPall with added diffuse functions. Hf to Hg instead have cc-pwCVTZ-PP and cc-pwCVQZ-PP, with core potentials. The valence is correlated, with any shells just under it, and the rest is frozen. It isn't extrapolated to a complete basis.", "thermal_terms": "An ideal gas at 1 bar, of rigid rotors with PBE0-D3(BJ)'s unscaled harmonic vibrations. The entropy of modes under about 100 cm⁻¹ is damped by Grimme's formula. Only one conformer counts, so entropies and free energies of floppy molecules are rough. All the methods share these terms, and the spin–orbit shift.", "charges_and_bond_orders": "Intrinsic charges and spin populations come from the DFT code's own form of intrinsic atomic orbitals, and bond orders are Wiberg–Mayer indices in similar orbitals.", "spin_orbit_coupling": "Its shift is that of self-consistent two-component PBE0, in a triple-zeta basis with spin–orbit core potentials on heavy atoms. A light degenerate radical has its first-order lowering instead, and a free F, Cl or Br atom has its hydride's shift plus that lowering (an atom's from the DFT code's built-in PBE atom)."}, "check_against_measurements": "This reaction counts as unchecked, as the check had too few cases like it. On 30 measured transition metals' bond enthalpies (nearly all to F, Cl or methyl, and none of them to Zr or Hf), ωB97M-V is off by a mean of 18 kJ/mol (4.8%), and passes the marks that were set beforehand.", "check_of_the_search": "Of 139 random reactions that were searched again, with 2.5 times the effort and other random starts, 0 of 263 species and 2 of 32 saddles came out over 4 kJ/mol lower. The largest fall in a barrier was 41 kJ/mol (13%). The reaction enthalpies moved by a mean of 0.1 kJ/mol (0.04%). That leaves out 1 whose repeat hadn't ended.", "products_less_reactants": {"enthalpy_at_298_K_kJ_per_mol": {"ωB97M-V": 569.3, "PBE0-D3(BJ)": 571.7, "r²SCAN-D4": 617.3, "ωB97M(2)": 619.0, "CCSD(T)": 592.0}, "agreement": "The 5 values agree on its sign. They span 50 kJ/mol, or 9% of ωB97M-V's.", "its_parts_kJ_per_mol": {"ωB97M-V electronic energy": 575.3, "spin–orbit shift": -0.9, "PBE0-D3(BJ) zero-point energy": -8.7, "heating to 298 K": 3.6}, "PBE0-D3(BJ)_entropy_at_298_K_J_per_mol_K": 131, "ωB97M-V_Gibbs_energy_at_1_bar_kJ_per_mol": {"298 K": 530, "500 K": 504, "700 K": 477}, "D3(BJ)_dispersion's_part_of_PBE0's_value_kJ_per_mol": 5.9}, "the_broken_bond_in_PBE0-D3(BJ)": {"ligand": "O", "distances_Å": {"Mo–O": 1.641}, "bond_order": 2.02, "relaxed_force_constant_N_per_m": 911, "ligand's_intrinsic_charge_e": -0.4, "ligand's_Bader_charge_e": -0.73, "electronic_energy_to_part_the_unrelaxed_fragments_kJ_per_mol": 610, "their_relaxation_afterwards_kJ_per_mol": {"the rest": -33, "the ligand": 0}}, "ceilings_on_the_rate": {"method": "A rough ceiling, as no path was searched: the equilibrium constant, times the rate at which the two products would rejoin if every collision of hard spheres 5 Å across did so, and at most kT/h. A barrier to rejoining, a change of spin or the need to line up makes the real rate lower, perhaps by powers of ten. It's the forward rate alone, in the high-pressure limit, so a small molecule at a reactor's pressure can be far slower, and a surface far faster. The rates aren't checked against measurements, and an error of 10 kJ/mol changes one 8-fold at 300 °C. The methods share their entropies, whose error can be tenfold too, and isn't in the spread.", "200 °C": {"log10_of_the_rate_per_s": {"ωB97M-V": -46.0, "PBE0-D3(BJ)": -46.3, "r²SCAN-D4": -51.3, "ωB97M(2)": -51.5, "CCSD(T)": -48.5}, "spread_across_methods_in_powers_of_ten": 5.5, "in_ωB97M-V": {"set_by": "the products' parting", "ΔH_kJ_per_mol": 570, "log10_of_the_prefactor_of_exp(−ΔH/RT)_per_s": 16.9}}, "300 °C": {"log10_of_the_rate_per_s": {"ωB97M-V": -35.1, "PBE0-D3(BJ)": -35.3, "r²SCAN-D4": -39.4, "ωB97M(2)": -39.6, "CCSD(T)": -37.1}, "spread_across_methods_in_powers_of_ten": 4.5, "in_ωB97M-V": {"set_by": "the products' parting", "ΔH_kJ_per_mol": 570, "log10_of_the_prefactor_of_exp(−ΔH/RT)_per_s": 16.9}}, "400 °C": {"log10_of_the_rate_per_s": {"ωB97M-V": -27.4, "PBE0-D3(BJ)": -27.6, "r²SCAN-D4": -31.1, "ωB97M(2)": -31.2, "CCSD(T)": -29.1}, "spread_across_methods_in_powers_of_ten": 3.9, "in_ωB97M-V": {"set_by": "the products' parting", "ΔH_kJ_per_mol": 570, "log10_of_the_prefactor_of_exp(−ΔH/RT)_per_s": 16.8}}}, "species": [{"species": "MoOBr3", "name": "tribromooxomolybdenum", "formula": "Br3MoO", "spin": "doublet", "⟨S²⟩_in_ωB97M-V": 0.756, "starts_relaxed": {"by the learned potential": 16, "by DFT, until clearly higher": 5}, "in_PBE0-D3(BJ)": {"bonds_to_the_centre": [{"ligand": "O", "count": 1, "distances_Å": {"Mo–O": 1.641}, "bond_order": 2.02, "relaxed_force_constant_N_per_m": 911, "ligand's_intrinsic_charge_e": -0.4}, {"ligand": "Br", "count": 3, "distances_Å": {"Mo–Br": 2.392}, "bond_order": 0.94, "relaxed_force_constant_N_per_m": 227, "ligand's_intrinsic_charge_e": -0.29}], "angles_degrees": {"Br–Mo–Br": [103, 115], "Br–Mo–O": [104, 115]}, "centre's_charge_e": {"intrinsic": 1.23, "Bader": 1.99}, "centre's_intrinsic_spin_population": 0.85, "dipole_moment_D": 0.83, "highest_filled_level_eV": -7.02, "orbital_gap_eV": 2.8, "zero_point_energy_kJ_per_mol": 15.1, "entropy_at_298_K_J_per_mol_K": 403, "strongest_harmonic_infrared_bands_[cm⁻¹,km/mol]": [[135, 6], [206, 1], [269, 5], [323, 139], [1072, 164]], "atoms_Å": "Mo 0.000 0.000 0.000; O 0.386 -1.407 -0.751; Br -2.345 0.387 0.268; Br 0.644 1.693 -1.561; Br 1.335 0.512 1.918"}}, {"species": "MoBr3", "name": "molybdenum tribromide", "formula": "Br3Mo", "spin": "quartet", "⟨S²⟩_in_ωB97M-V": 3.771, "spins_tried": ["doublet", "quartet"], "electronic_energies_of_other_low_spins_over_this_one_kJ_per_mol": {"broken-symmetry doublet (a mixture of spins, with ⟨S²⟩ = 1.72 in ωB97M-V)": {"ωB97M-V": 63.8, "PBE0-D3(BJ)": 64.5, "r²SCAN-D4": 52.8, "ωB97M(2)": 66.6}}, "starts_relaxed": {"by the learned potential": 22, "by DFT, until clearly higher": 10}, "in_PBE0-D3(BJ)": {"bonds_to_the_centre": [{"ligand": "Br", "count": 3, "distances_Å": {"Mo–Br": 2.381}, "bond_order": 1.0, "relaxed_force_constant_N_per_m": 226, "ligand's_intrinsic_charge_e": -0.3}], "angles_degrees": {"Br–Mo–Br": [120]}, "centre's_charge_e": {"intrinsic": 0.9, "Bader": 1.39}, "centre's_intrinsic_spin_population": 2.98, "dipole_moment_D": 0.0, "highest_filled_level_eV": -7.13, "orbital_gap_eV": 3.49, "zero_point_energy_kJ_per_mol": 6.4, "entropy_at_298_K_J_per_mol_K": 373, "strongest_harmonic_infrared_bands_[cm⁻¹,km/mol]": [[332, 117]], "atoms_Å": "Mo 0.000 0.000 0.000; Br 1.143 -1.395 -1.555; Br 0.035 2.365 -0.273; Br -1.179 -0.969 1.827"}}, {"species": "O", "name": "oxygen atom", "formula": "O", "smiles": "[O]", "spin": "triplet", "⟨S²⟩_in_ωB97M-V": 2.004}], "run_times": ["search over shapes, conformers and spins, with the learned potential OrbMol-v2, 2 runs (4 to 5 atoms): 12 to 20 s each on 4 vCPUs (AMD EPYC).", "PBE0-D3(BJ) relaxations and vibrations, in the DFT code, 3 runs (1 to 5 atoms): 5 to 5,117 s each on 4 vCPUs (AMD EPYC, Intel Xeon).", "single points in four functionals, with PBE0's charges and bond orders, in the DFT code, 4 runs (1 to 5 atoms): 4 to 461 s each on 4 vCPUs (AMD EPYC).", "PBE0 single points without and with spin–orbit coupling, in the DFT code, 3 runs (1 to 5 atoms): 5 to 107 s each on 4 vCPUs (AMD EPYC).", "CCSD(T) in a triple-zeta basis, and MP2 in a quadruple-zeta one, in the DFT code, 2 runs (4 to 5 atoms): 229 to 678 s each on 16 vCPUs (AMD EPYC).", "CCSD(T) in a triple-zeta basis, and MP2 in a quadruple-zeta one, in the DFT code (1 atoms): 4 s on 4 vCPUs (AMD EPYC).", "PBE0-D3(BJ) single points of the two unrelaxed fragments, in the DFT code (4 atoms): 18 s on 4 vCPUs (AMD EPYC)."]}